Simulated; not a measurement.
{"formula": "CaHPO3·H2O", "space_group": "P2_1/c", "property": "infrared spectrum", "method": {"name": "r²SCAN+rVV10, from the harmonic vibrations at Γ and the Born charges, with the response to a field in r²SCAN", "program": "dft", "known_error": "In our tests of r²SCAN on 200 measured infrared and Raman lines of 41 crystals, half of the frequencies were within 1.6% and nine in ten within 7%, soft ones worst, but no intensity was compared with a measurement."}, "notes": ["By symmetry, the optical modes are 27Ag + 27Bg, seen in Raman spectra alone; and 26Au + 25Bu, seen in infrared spectra alone.", "Only a few kinds of bond are examined in naming a mode's motion, so it may also stretch others.", "The lines are at their harmonic, transverse frequencies. Stability away from Γ wasn't calculated. Intensities are areas, averaged over directions and for a mole of the formula as it's written. A relative one has the largest as 100, and is null where symmetry forbids the line. Brackets give the direction of the field that is absorbed. Only the main shares of the kinetic energy are given.", "Harmonic stretches of bonds to H lie several per cent above the real ones.", "The remaining notes are on the crystal's structure and ground state.", "The gap in r²SCAN+rVV10 is typically 20 to 30% too narrow, by our tests."], "caution": "Some of these results are doubtful; see the notes after them.", "values": {"infrared_active_lines": 51, "strongest_line_cm-1": 3442, "its_intensity_km_per_mol": 1501, "total_intensity_km_per_mol": 6660, "highest_polar_longitudinal_frequency_cm-1": 3494, "lines": [{"frequency_cm-1": 79, "symmetry": "Bg", "relative_intensity": null, "raman_active": true, "kinetic_energy": "O 52%, Ca 26%, P 20%"}, {"frequency_cm-1": 94, "symmetry": "Ag", "relative_intensity": null, "raman_active": true, "kinetic_energy": "O 68%, P 19%"}, {"frequency_cm-1": 106, "symmetry": "Bu (⊥ b)", "relative_intensity": 1, "raman_active": false, "kinetic_energy": "O 75%"}, {"frequency_cm-1": 108, "symmetry": "Bg", "relative_intensity": null, "raman_active": true, "kinetic_energy": "O 70%"}, {"frequency_cm-1": 109, "symmetry": "Au (∥ b)", "relative_intensity": 0, "raman_active": false, "kinetic_energy": "O 54%, Ca 39%"}, {"frequency_cm-1": 117, "symmetry": "Ag", "relative_intensity": null, "raman_active": true, "kinetic_energy": "O 60%, Ca 34%"}, {"frequency_cm-1": 131, "symmetry": "Bg", "relative_intensity": null, "raman_active": true, "kinetic_energy": "O 77%"}, {"frequency_cm-1": 137, "symmetry": "Ag", "relative_intensity": null, "raman_active": true, "kinetic_energy": "Ca 47%, O 37%"}, {"frequency_cm-1": 140, "symmetry": "Au (∥ b)", "relative_intensity": 1, "raman_active": false, "kinetic_energy": "O 65%, Ca 22%"}, {"frequency_cm-1": 144, "symmetry": "Au (∥ b)", "relative_intensity": 3, "raman_active": false, "kinetic_energy": "O 63%, Ca 28%"}, {"frequency_cm-1": 152, "symmetry": "Ag", "relative_intensity": null, "raman_active": true, "kinetic_energy": "O 73%"}, {"frequency_cm-1": 154, "symmetry": "Bg", "relative_intensity": null, "raman_active": true, "kinetic_energy": "O 77%"}, {"frequency_cm-1": 160, "symmetry": "Ag", "relative_intensity": null, "raman_active": true, "kinetic_energy": "O 56%, Ca 36%"}, {"frequency_cm-1": 160, "symmetry": "Bu (⊥ b)", "relative_intensity": 0, "raman_active": false, "kinetic_energy": "O 81%"}, {"frequency_cm-1": 161, "symmetry": "Au (∥ b)", "relative_intensity": 0, "raman_active": false, "kinetic_energy": "O 73%"}, {"frequency_cm-1": 167, "symmetry": "Bg", "relative_intensity": null, "raman_active": true, "kinetic_energy": "O 50%, Ca 30%, P 17%"}, {"frequency_cm-1": 168, "symmetry": "Au (∥ b)", "relative_intensity": 0, "raman_active": false, "kinetic_energy": "O 74%, Ca 18%"}, {"frequency_cm-1": 174, "symmetry": "Bu (⊥ b)", "relative_intensity": 0, "raman_active": false, "kinetic_energy": "O 58%, Ca 27%"}, {"frequency_cm-1": 174, "symmetry": "Bg", "relative_intensity": null, "raman_active": true, "kinetic_energy": "O 58%, Ca 28%"}, {"frequency_cm-1": 179, "symmetry": "Ag", "relative_intensity": null, "raman_active": true, "kinetic_energy": "O 59%, Ca 23%, P 16%"}, {"frequency_cm-1": 207, "symmetry": "Au (∥ b)", "relative_intensity": 1, "raman_active": false, "kinetic_energy": "O 46%, Ca 30%, P 21%"}, {"frequency_cm-1": 215, "symmetry": "Ag", "relative_intensity": null, "raman_active": true, "kinetic_energy": "O 60%, P 27%", "motion": "shifts HPO₃ groups"}, {"frequency_cm-1": 219, "symmetry": "Bu (⊥ b)", "relative_intensity": 3, "raman_active": false, "kinetic_energy": "O 67%, Ca 25%"}, {"frequency_cm-1": 224, "symmetry": "Ag", "relative_intensity": null, "raman_active": true, "kinetic_energy": "O 80%", "motion": "turns HPO₃ groups"}, {"frequency_cm-1": 225, "symmetry": "Ag", "relative_intensity": null, "raman_active": true, "kinetic_energy": "O 57%, Ca 26%"}, {"frequency_cm-1": 226, "symmetry": "Bg", "relative_intensity": null, "raman_active": true, "kinetic_energy": "O 54%, Ca 34%"}, {"frequency_cm-1": 229, "symmetry": "Bu (⊥ b)", "relative_intensity": 7, "raman_active": false, "kinetic_energy": "O 69%, Ca 22%", "motion": "turns HPO₃ groups"}, {"frequency_cm-1": 233, "symmetry": "Bu (⊥ b)", "relative_intensity": 5, "raman_active": false, "kinetic_energy": "O 75%"}, {"frequency_cm-1": 235, "symmetry": "Au (∥ b)", "relative_intensity": 0, "raman_active": false, "kinetic_energy": "O 55%, Ca 24%, P 19%"}, {"frequency_cm-1": 237, "symmetry": "Bg", "relative_intensity": null, "raman_active": true, "kinetic_energy": "O 82%", "motion": "turns HPO₃ groups"}, {"frequency_cm-1": 243, "symmetry": "Bu (⊥ b)", "relative_intensity": 6, "raman_active": false, "kinetic_energy": "Ca 43%, O 35%, P 20%"}, {"frequency_cm-1": 249, "symmetry": "Bg", "relative_intensity": null, "raman_active": true, "kinetic_energy": "O 76%"}, {"frequency_cm-1": 260, "symmetry": "Au (∥ b)", "relative_intensity": 7, "raman_active": false, "kinetic_energy": "O 70%, Ca 23%"}, {"frequency_cm-1": 268, "symmetry": "Ag", "relative_intensity": null, "raman_active": true, "kinetic_energy": "O 51%, Ca 35%"}, {"frequency_cm-1": 275, "symmetry": "Bg", "relative_intensity": null, "raman_active": true, "kinetic_energy": "Ca 49%, O 41%"}, {"frequency_cm-1": 278, "symmetry": "Au (∥ b)", "relative_intensity": 0, "raman_active": false, "kinetic_energy": "O 69%, P 16%", "motion": "turns HPO₃ groups"}, {"frequency_cm-1": 293, "symmetry": "Ag", "relative_intensity": null, "raman_active": true, "kinetic_energy": "O 59%, Ca 35%"}, {"frequency_cm-1": 294, "symmetry": "Au (∥ b)", "relative_intensity": 4, "raman_active": false, "kinetic_energy": "O 47%, Ca 40%"}, {"frequency_cm-1": 300, "symmetry": "Bu (⊥ b)", "relative_intensity": 0, "raman_active": false, "kinetic_energy": "O 77%", "motion": "turns HPO₃ groups"}, {"frequency_cm-1": 303, "symmetry": "Bu (⊥ b)", "relative_intensity": 7, "raman_active": false, "kinetic_energy": "Ca 54%, O 36%"}, {"frequency_cm-1": 305, "symmetry": "Bg", "relative_intensity": null, "raman_active": true, "kinetic_energy": "Ca 61%, O 30%"}, {"frequency_cm-1": 351, "symmetry": "Ag", "relative_intensity": null, "raman_active": true, "kinetic_energy": "O 72%, Ca 16%", "motion": "shifts H₂O groups"}, {"frequency_cm-1": 352, "symmetry": "Bg", "relative_intensity": null, "raman_active": true, "kinetic_energy": "O 69%, Ca 21%", "motion": "shifts H₂O groups"}, {"frequency_cm-1": 357, "symmetry": "Au (∥ b)", "relative_intensity": 0, "raman_active": false, "kinetic_energy": "O 71%, Ca 21%", "motion": "shifts H₂O groups"}, {"frequency_cm-1": 358, "symmetry": "Bu (⊥ b)", "relative_intensity": 1, "raman_active": false, "kinetic_energy": "O 70%, Ca 23%"}, {"frequency_cm-1": 442, "symmetry": "Ag", "relative_intensity": null, "raman_active": true, "kinetic_energy": "O 83%", "motion": "bends HPO₃ groups"}, {"frequency_cm-1": 452, "symmetry": "Bg", "relative_intensity": null, "raman_active": true, "kinetic_energy": "O 81%, P 16%", "motion": "bends HPO₃ groups"}, {"frequency_cm-1": 456, "symmetry": "Au (∥ b)", "relative_intensity": 1, "raman_active": false, "kinetic_energy": "O 85%", "motion": "bends HPO₃ groups"}, {"frequency_cm-1": 461, "symmetry": "Bu (⊥ b)", "relative_intensity": 0, "raman_active": false, "kinetic_energy": "O 83%", "motion": "bends HPO₃ groups"}, {"frequency_cm-1": 492, "symmetry": "Ag", "relative_intensity": null, "raman_active": true, "kinetic_energy": "O 83%", "motion": "bends HPO₃ groups"}, {"frequency_cm-1": 498, "symmetry": "Bu (⊥ b)", "relative_intensity": 6, "raman_active": false, "kinetic_energy": "O 84%", "motion": "bends HPO₃ groups"}, {"frequency_cm-1": 512, "symmetry": "Bg", "relative_intensity": null, "raman_active": true, "kinetic_energy": "O 82%", "motion": "bends HPO₃ groups"}, {"frequency_cm-1": 520, "symmetry": "Au (∥ b)", "relative_intensity": 0, "raman_active": false, "kinetic_energy": "O 86%", "motion": "bends HPO₃ groups"}, {"frequency_cm-1": 554, "symmetry": "Au (∥ b)", "relative_intensity": 3, "raman_active": false, "kinetic_energy": "O 54%, P 40%", "motion": "bends HPO₃ groups"}, {"frequency_cm-1": 555, "symmetry": "Bu (⊥ b)", "relative_intensity": 14, "raman_active": false, "kinetic_energy": "O 55%, P 40%", "motion": "bends HPO₃ groups"}, {"frequency_cm-1": 587, "symmetry": "Ag", "relative_intensity": null, "raman_active": true, "kinetic_energy": "O 46%, P 30%, H 23%", "motion": "bends HPO₃ groups"}, {"frequency_cm-1": 596, "symmetry": "Bg", "relative_intensity": null, "raman_active": true, "kinetic_energy": "O 58%, P 38%", "motion": "bends HPO₃ groups"}, {"frequency_cm-1": 645, "symmetry": "Au (∥ b)", "relative_intensity": 7, "raman_active": false, "kinetic_energy": "H 95%", "motion": "turns H₂O groups"}, {"frequency_cm-1": 645, "symmetry": "Bg", "relative_intensity": null, "raman_active": true, "kinetic_energy": "H 97%", "motion": "turns H₂O groups"}, {"frequency_cm-1": 649, "symmetry": "Bu (⊥ b)", "relative_intensity": 7, "raman_active": false, "kinetic_energy": "H 97%", "motion": "turns H₂O groups"}, {"frequency_cm-1": 651, "symmetry": "Ag", "relative_intensity": null, "raman_active": true, "kinetic_energy": "H 78%, O 17%", "motion": "turns H₂O groups"}, {"frequency_cm-1": 696, "symmetry": "Bu (⊥ b)", "relative_intensity": 3, "raman_active": false, "kinetic_energy": "H 96%", "motion": "turns H₂O groups"}, {"frequency_cm-1": 700, "symmetry": "Ag", "relative_intensity": null, "raman_active": true, "kinetic_energy": "H 93%", "motion": "turns H₂O groups"}, {"frequency_cm-1": 705, "symmetry": "Au (∥ b)", "relative_intensity": 0, "raman_active": false, "kinetic_energy": "H 95%", "motion": "turns H₂O groups"}, {"frequency_cm-1": 709, "symmetry": "Au (∥ b)", "relative_intensity": 9, "raman_active": false, "kinetic_energy": "H 95%", "motion": "turns H₂O groups"}, {"frequency_cm-1": 712, "symmetry": "Bg", "relative_intensity": null, "raman_active": true, "kinetic_energy": "H 96%", "motion": "turns H₂O groups"}, {"frequency_cm-1": 749, "symmetry": "Bu (⊥ b)", "relative_intensity": 7, "raman_active": false, "kinetic_energy": "H 89%", "motion": "turns H₂O groups"}, {"frequency_cm-1": 757, "symmetry": "Ag", "relative_intensity": null, "raman_active": true, "kinetic_energy": "H 96%", "motion": "turns H₂O groups"}, {"frequency_cm-1": 782, "symmetry": "Bg", "relative_intensity": null, "raman_active": true, "kinetic_energy": "H 93%", "motion": "turns H₂O groups"}, {"frequency_cm-1": 984, "symmetry": "Bu (⊥ b)", "relative_intensity": 11, "raman_active": false, "kinetic_energy": "O 80%", "motion": "stretches P–O"}, {"frequency_cm-1": 985, "symmetry": "Bg", "relative_intensity": null, "raman_active": true, "kinetic_energy": "O 76%", "motion": "stretches P–O symmetrically"}, {"frequency_cm-1": 986, "symmetry": "Au (∥ b)", "relative_intensity": 0, "raman_active": false, "kinetic_energy": "O 81%", "motion": "stretches P–O"}, {"frequency_cm-1": 993, "symmetry": "Ag", "relative_intensity": null, "raman_active": true, "kinetic_energy": "O 56%, H 37%", "motion": "stretches P–O symmetrically"}, {"frequency_cm-1": 1001, "symmetry": "Au (∥ b)", "relative_intensity": 0, "raman_active": false, "kinetic_energy": "H 86%", "motion": "bends HPO₃ groups"}, {"frequency_cm-1": 1001, "symmetry": "Bu (⊥ b)", "relative_intensity": 1, "raman_active": false, "kinetic_energy": "H 86%", "motion": "bends HPO₃ groups"}, {"frequency_cm-1": 1003, "symmetry": "Bg", "relative_intensity": null, "raman_active": true, "kinetic_energy": "H 79%, O 19%", "motion": "bends HPO₃ groups"}, {"frequency_cm-1": 1003, "symmetry": "Ag", "relative_intensity": null, "raman_active": true, "kinetic_energy": "H 56%, O 38%", "motion": "bends HPO₃ groups"}, {"frequency_cm-1": 1025, "symmetry": "Ag", "relative_intensity": null, "raman_active": true, "kinetic_energy": "O 54%, P 42%", "motion": "stretches P–O antisymmetrically"}, {"frequency_cm-1": 1031, "symmetry": "Au (∥ b)", "relative_intensity": 47, "raman_active": false, "kinetic_energy": "O 55%, P 42%", "motion": "stretches P–O antisymmetrically"}, {"frequency_cm-1": 1054, "symmetry": "Bg", "relative_intensity": null, "raman_active": true, "kinetic_energy": "H 75%", "motion": "bends HPO₃ groups"}, {"frequency_cm-1": 1056, "symmetry": "Bu (⊥ b)", "relative_intensity": 8, "raman_active": false, "kinetic_energy": "H 67%, O 18%", "motion": "bends HPO₃ groups"}, {"frequency_cm-1": 1057, "symmetry": "Ag", "relative_intensity": null, "raman_active": true, "kinetic_energy": "H 87%", "motion": "bends HPO₃ groups"}, {"frequency_cm-1": 1057, "symmetry": "Bu (⊥ b)", "relative_intensity": 6, "raman_active": false, "kinetic_energy": "O 40%, P 32%, H 28%", "motion": "stretches P–O antisymmetrically"}, {"frequency_cm-1": 1058, "symmetry": "Au (∥ b)", "relative_intensity": 0, "raman_active": false, "kinetic_energy": "H 91%", "motion": "bends HPO₃ groups"}, {"frequency_cm-1": 1067, "symmetry": "Bg", "relative_intensity": null, "raman_active": true, "kinetic_energy": "O 46%, P 33%, H 21%", "motion": "stretches P–O antisymmetrically"}, {"frequency_cm-1": 1104, "symmetry": "Ag", "relative_intensity": null, "raman_active": true, "kinetic_energy": "O 60%, P 38%", "motion": "stretches P–O antisymmetrically"}, {"frequency_cm-1": 1109, "symmetry": "Bu (⊥ b)", "relative_intensity": 54, "raman_active": false, "kinetic_energy": "O 59%, P 40%", "motion": "stretches P–O antisymmetrically"}, {"frequency_cm-1": 1127, "symmetry": "Bg", "relative_intensity": null, "raman_active": true, "kinetic_energy": "O 57%, P 42%", "motion": "stretches P–O antisymmetrically"}, {"frequency_cm-1": 1150, "symmetry": "Au (∥ b)", "relative_intensity": 0, "raman_active": false, "kinetic_energy": "O 54%, P 45%", "motion": "stretches P–O antisymmetrically"}, {"frequency_cm-1": 1673, "symmetry": "Bu (⊥ b)", "relative_intensity": 8, "raman_active": false, "kinetic_energy": "H 94%", "motion": "bends H₂O groups"}, {"frequency_cm-1": 1676, "symmetry": "Ag", "relative_intensity": null, "raman_active": true, "kinetic_energy": "H 94%", "motion": "bends H₂O groups"}, {"frequency_cm-1": 1677, "symmetry": "Au (∥ b)", "relative_intensity": 0, "raman_active": false, "kinetic_energy": "H 93%", "motion": "bends H₂O groups"}, {"frequency_cm-1": 1687, "symmetry": "Bg", "relative_intensity": null, "raman_active": true, "kinetic_energy": "H 94%", "motion": "bends H₂O groups"}, {"frequency_cm-1": 2491, "symmetry": "Bu (⊥ b)", "relative_intensity": 7, "raman_active": false, "kinetic_energy": "H 97%", "motion": "stretches P–H"}, {"frequency_cm-1": 2492, "symmetry": "Au (∥ b)", "relative_intensity": 1, "raman_active": false, "kinetic_energy": "H 97%", "motion": "stretches P–H"}, {"frequency_cm-1": 2494, "symmetry": "Bg", "relative_intensity": null, "raman_active": true, "kinetic_energy": "H 97%", "motion": "stretches P–H"}, {"frequency_cm-1": 2495, "symmetry": "Ag", "relative_intensity": null, "raman_active": true, "kinetic_energy": "H 97%", "motion": "stretches P–H"}, {"frequency_cm-1": 3384, "symmetry": "Ag", "relative_intensity": null, "raman_active": true, "kinetic_energy": "H 94%", "motion": "stretches O–H"}, {"frequency_cm-1": 3389, "symmetry": "Au (∥ b)", "relative_intensity": 0, "raman_active": false, "kinetic_energy": "H 95%", "motion": "stretches O–H"}, {"frequency_cm-1": 3394, "symmetry": "Bg", "relative_intensity": null, "raman_active": true, "kinetic_energy": "H 94%", "motion": "stretches O–H"}, {"frequency_cm-1": 3403, "symmetry": "Bu (⊥ b)", "relative_intensity": 86, "raman_active": false, "kinetic_energy": "H 95%", "motion": "stretches O–H"}, {"frequency_cm-1": 3438, "symmetry": "Ag", "relative_intensity": null, "raman_active": true, "kinetic_energy": "H 94%", "motion": "stretches O–H"}, {"frequency_cm-1": 3442, "symmetry": "Bu (⊥ b)", "relative_intensity": 100, "raman_active": false, "kinetic_energy": "H 93%", "motion": "stretches O–H antisymmetrically"}, {"frequency_cm-1": 3446, "symmetry": "Bg", "relative_intensity": null, "raman_active": true, "kinetic_energy": "H 94%", "motion": "stretches O–H"}, {"frequency_cm-1": 3447, "symmetry": "Au (∥ b)", "relative_intensity": 6, "raman_active": false, "kinetic_energy": "H 94%", "motion": "stretches O–H"}]}, "structure": {"cell": {"a": 7.52, "b": 6.67, "c": 7.904, "beta": 109.88}, "sites": [["Ca", "4e", 0.1075, 0.1333, 0.3486], ["H", "4e", 0.3132, 0.0549, 0.7182], ["H", "4e", 0.3955, 0.7311, 0.5146], ["H", "4e", 0.4984, 0.0888, 0.6749], ["P", "4e", 0.2272, 0.6391, 0.5119], ["O", "4e", 0.067, 0.704, 0.9556], ["O", "4e", 0.1803, 0.0211, 0.8635], ["O", "4e", 0.2616, 0.559, 0.7], ["O", "4e", 0.3604, 0.1032, 0.6244]], "relaxed_in": "r²SCAN+rVV10", "starting_structure": "a measured one from the Crystallography Open Database"}, "ground_state": {"method": "r²SCAN+rVV10", "program": "dft", "energy_above_hull_meV_per_atom": 18, "magnetic_order": "none"}, "notes_on_the_results": {"notes": ["The second strongest line, at 3403 cm⁻¹, is 86% as strong as the strongest, so a small error could make them change places.", "The Born charges, as means over directions and each element's atoms, are 2.44 for Ca, 0.33 for H, 2.80 for P and −1.56 for O. A line's dipole needn't follow from the mean Born charges, since their principal values run from −0.31 to 1.29 for H, from 1.99 to 3.38 for P and from −2.49 to −0.90 for O."]}, "run_times": {"this_property": ["r²SCAN+rVV10 finite-difference Γ-point phonons with their ground state (36 atoms, 24 k-points): 4.8 min on 16 vCPUs (Intel Xeon).", "r²SCAN DFPT permittivity and Born charges with their ground state (36 atoms, 24 k-points, further k-points of its own for the field's response): 19 s on 16 vCPUs (Intel Xeon).", "Together these used 83 vCPU-minutes."]}}